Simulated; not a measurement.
{"formula": "In2NpBr4Cl2", "space_group": "C2/m", "property": "Bader charges", "method": {"name": "r²SCAN+U (U = 1 eV on Np), with Bader's analysis of the density", "program": "our DFT code", "known_error": "In our tests on over 100 crystals, our DFT code's and VASP's mean charges of an element differed by 0.01 e in the median, and by about 0.3 e at most, in perchlorates, where our DFT code's match a calculation with all the electrons."}, "notes": ["A Bader charge is not an oxidation state: in a salt it's usually smaller, and in an alloy it also counts how the atoms share the space.", "Our own script averages the atoms' charges, and gives any maximum of the density on a bond between two like atoms of a non-metal or metalloid to those atoms.", "The values leave out spin–orbit coupling.", "The remaining notes are on the crystal's structure and ground state.", "The ground state's moments on neptunium are the spins alone, without the orbital moments that spin–orbit coupling brings. The real moments on neptunium, and their order, may be quite different, or they may vanish.", "r²SCAN+U can choose the wrong magnetic order, or give one to a crystal that really has none."], "caution": "The crystal's structure or ground state is in some doubt; see the notes after the results.", "values": {"mean_charges_e": {"In": 0.79, "Np": 2.22, "Br": -0.62, "Cl": -0.67}, "mean_basin_volumes_Å3": {"In": 35.1, "Np": 19.1, "Br": 39.2, "Cl": 33.5}}, "structure": {"cell": {"a": 12.825, "b": 7.688, "c": 6.521, "beta": 99.7}, "sites": [["In", "4i", 0.2985, 0, 0.7579], ["Np", "2a", 0, 0, 0], ["Br", "8j", 0.1083, 0.2519, 0.8117], ["Cl", "4i", 0.1536, 0, 0.3124]], "relaxed_in": "r²SCAN+U (U = 1 eV on Np)", "starting_structure": "a calculated one from the Alexandria database"}, "ground_state": {"method": "r²SCAN+U", "program": "our DFT code", "energy_above_hull_meV_per_atom": 135, "magnetic_order": "ferromagnetic", "kind_of_order_is_decided_in_this_method": false}, "notes_on_the_results": {"notes": ["The remaining notes are on the crystal's structure and ground state.", "The magnetic order is undecided, since the lowest states are too close to rank with confidence.", "The gap depends on the order: in r²SCAN+U and on the same k-points, another state, with opposed spins and no net moment, has a gap that is 0.11 eV wider."]}, "run_times": {"this_property": ["Our DFT code, r²SCAN+U single point with Bader charges (9 atoms, 144 k-points, spin-polarised): 35 s on 16 vCPUs (Intel Xeon)."]}}